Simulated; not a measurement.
{"formula": "RbCoF3", "space_group": "Pm-3m", "property": "dielectric response", "method": {"name": "r²SCAN+U (U = 2.3 eV on Co) finite displacements for the vibrations and the Born charges, by forces and Berry phases, and HSE06 perturbation theory for the electronic permittivity, at 0 K, in its magnetic order and averaged over that order's domains", "program": "dft", "known_error": "In our tests of this method on magnetic insulators in which HSE06 gave a value, most of them with a U, the electronic permittivity was typically 5% from the measured one (12 crystals, whose mean errors reached 10%), and the static one typically 7% (15, many measured at room temperature, whose mean errors reached 21%)."}, "notes": ["Those differ slightly, which adds to the error of any difference between the runs, and can by itself fail a check.", "Perturbation theory here doesn't take r²SCAN with spin, so the electronic permittivity is HSE06's, on the same structure.", "The indices and the reflectance, at normal incidence, hold well below the gap and above the vibrations, and the polarisability is by Clausius and Mossotti's relation.", "Tensors have x along a and y in the plane of a and b, and a Born tensor is that of the atom at its site's listed position, with a row for each direction of the field.", "The listed frequencies are harmonic, at Γ and transverse, with each degenerate set given once. Stability away from Γ wasn't calculated.", "The remaining notes are on the crystal's structure and ground state.", "In our tests on five chlorides and bromides, the gap in r²SCAN with a U was up to 1.5 eV too narrow. We have tested no fluoride, whose gap may be several eV too narrow.", "r²SCAN+U can choose the wrong magnetic order, or give one to a crystal that really has none."], "values": {"static_permittivity": 6.19, "electronic_permittivity": 2.37, "ionic_permittivity": 3.82, "refractive_index": 1.54, "principal_refractive_indices": [1.539, 1.539, 1.539], "birefringence": 0.0, "reflectance_below_the_gap": 0.045, "electronic_polarisability_Å3_per_formula_unit": 5.24, "static_permittivity_tensor": [[6.19, 0, 0], [0, 6.19, 0], [0, 0, 6.19]], "electronic_permittivity_tensor": [[2.37, 0, 0], [0, 2.37, 0], [0, 0, 2.37]], "born_charges_e": [{"site": "Rb", "mean": 1.26}, {"site": "Co", "mean": 2.3}, {"site": "F", "mean": -1.19, "tensor": [[-1.76, 0, 0], [0, -0.9, 0], [0, 0, -0.9]]}], "infrared_active_frequencies_cm-1": [125, 228, 391], "permittivity_that_each_adds": [0.81, 2.2, 0.81], "other_optical_frequencies_cm-1": [194], "highest_polar_longitudinal_frequency_cm-1": 477}, "measured": ["Measured: electronic permittivity 2.18 (infrared reflectivity fit).", "Measured: highest zone-centre phonon 372.6 cm⁻¹ (infrared reflectivity fit).", "Measured: refractive index 1.504 (powder, at 589 nm, grain immersion).", "Measured: refractive index 1.511 (at 589 nm).", "Measured: static permittivity 6.14 (capacitance at 100 kHz)."], "structure": {"cell": {"a": 4.123}, "sites": [["Rb", "1a", 0, 0, 0], ["Co", "1b", 0.5, 0.5, 0.5], ["F", "3c", 0, 0.5, 0.5]], "relaxed_in": "r²SCAN+U (U = 2.3 eV on Co)", "starting_structure": "a calculated one from the Materials Cloud three-dimensional crystals database, as copied in the data set Massive Atomic Diversity"}, "ground_state": {"method": "r²SCAN+U", "program": "dft", "energy_above_hull_meV_per_atom": 0, "magnetic_order": "antiferromagnetic"}, "notes_on_the_results": {"notes": ["Of the 3.82 that the ions add to the mean permittivity, 2.20 comes from the vibration at 228 cm⁻¹ (kinetic energy 71% F and 28% Co), 0.81 from that at 391 cm⁻¹ (86% F and 14% Co) and 0.81 from that at 125 cm⁻¹ (57% Rb, 28% Co and 15% F). The polar vibrations' mean frequency, weighted by what each adds and taken over inverse squares, is 196 cm⁻¹.", "The lowest optical vibration's kinetic energy is 57% Rb, 28% Co and 15% F, and the highest one's 86% F and 14% Co.", "The structure's symmetry forbids piezoelectricity.", "For comparison, the crystal was relaxed again and calculated wholly in PBEsol, with a U of 3.32 eV on Co. Its volume there is 1.0% smaller, and its space group is Imma. Its gap on the k-mesh is then 3.28 eV. That gives a mean electronic permittivity of 2.68 and a static one of 7.12, with the lowest vibration at 99 cm⁻¹. That relaxation, and any run in PBEsol with phonons or Berry phases, count in this record's times, but not in its values."]}, "run_times": {"this_property": ["r²SCAN+U finite-difference Γ-point phonons with their ground state (10 atoms, 4×4×4 k-mesh, spin-polarised): 40 s on 16 vCPUs (AMD EPYC).", "r²SCAN+U single point with Berry-phase polarisation, 5 runs (10 atoms, 4×4×4 k-mesh, spin-polarised): 6 to 37 s each on 4 vCPUs (AMD EPYC), summing to 95 s.", "HSE06 single point (10 atoms, 16 k-points, spin-polarised): 20 s on 16 vCPUs (AMD EPYC).", "HSE06 DFPT permittivity and Born charges with their ground state (10 atoms, 16 k-points, further k-points of its own for the field's response, spin-polarised): 61 s on 16 vCPUs (AMD EPYC).", "PBEsol+U single point (10 atoms, 4×4×4 k-mesh, spin-polarised): 11 s on 4 vCPUs (AMD EPYC).", "PBEsol+U search for the lowest filling of the orbitals, 3 runs (10 atoms, 16 k-points, spin-polarised, light settings): 6 to 41 s each on 4 vCPUs (AMD EPYC), summing to 67 s.", "PBEsol+U single point, 7 runs (10 atoms, spin-polarised): from 8 s to 20 s (both of those: 4×4×4 k-mesh) on 4 vCPUs (AMD EPYC), summing to 82 s.", "PBEsol+U relaxation (10 atoms, 4×4×4 k-mesh, spin-polarised, 6 steps): 27 s on 4 vCPUs (AMD EPYC).", "PBEsol+U relaxation, 2 runs (10 atoms, spin-polarised): 12 s (4×4×4 k-mesh, 4 steps) and 13 s (300 k-points, 2 steps) on 16 vCPUs (AMD EPYC).", "PBEsol+U single point with band energies, 2 runs (10 atoms, 300 k-points, spin-polarised): 10 s (bands at 43 k-points) and 12 s (bands at 134 k-points) on 16 vCPUs (AMD EPYC).", "PBEsol+U single point with band energies (10 atoms, 300 k-points, bands at 11 k-points, spin-polarised): 26 s on 4 vCPUs (AMD EPYC).", "PBEsol+U DFPT Γ-point phonons, permittivity and Born charges with their ground state (10 atoms, 4×4×4 k-mesh, spin-polarised): 2.1 min on 16 vCPUs (AMD EPYC).", "Together these used 99 vCPU-minutes."]}}